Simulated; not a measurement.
{"formula": "Y3Au2In2", "space_group": "Cmmm", "property": "orbital make-up of the electronic states", "method": {"name": "r²SCAN, with Löwdin's projections of the states", "program": "our DFT code", "known_error": "In our tests on 61 crystals, our DFT code and VASP agreed within 0.05 eV on a centre and 1 point on a share nine times in ten, but another choice of orbitals often changes a share by 10 to 60% of itself, and typically moves a centre by 0.1 eV, or by 0.3 for an early metal's d and 0.7 for a metal's p."}, "notes": ["Our DFT code projects the states on free atoms' orbitals, made orthogonal by Löwdin's method, and our own script averages over energy, so counts and shares are approximate.", "A shell's centre is the mean energy of the middle 80% of its filled states, over all its element's atoms, and its marks are the means around their 10% and 90% points. Its count includes its share of the bonds, so a formally empty shell has one too.", "Energies are from the Fermi level, and states are counted down to −12 eV, or −17 for Y 4d, In 5s and In 5p. A shell may have gaps between its marks, so its centre is a mean and needn't be a level. Weight in a distant band can pull a mark far out, and the centre too.", "Densities of states are of both spins, and are converged to about 5%, except beside narrow peaks and in dips. Those at the Fermi level are averaged over about 0.1 eV, so beside a steep edge they take in its tail.", "The rest of the states lies in shells that aren't named, such as most elements' outer s, or in no orbital, as between the atoms. Most metals' empty p shells aren't projected on, so their neighbours' counts and shares take in part of that weight.", "The d shell of Y is wide enough to take in part of the neighbours' states, so its weight in the filled states and at the Fermi level can be too high.", "These states are calculated without spin–orbit coupling, which would split Au 5d and In 5p.", "The remaining notes are on the crystal's structure and ground state.", "r²SCAN can give a metal moments that are too large, or that the real one lacks, and can choose the wrong order."], "values": {"filled_shells": {"Y 4d": {"electrons_per_atom": 2.1, "centre_eV": -2.21, "lower_mark_eV": -6.0, "upper_mark_eV": -0.2}, "Au 5d": {"electrons_per_atom": 9.6, "centre_eV": -5.15, "lower_mark_eV": -6.3, "upper_mark_eV": -3.9}, "In 5s": {"electrons_per_atom": 1.2, "centre_eV": -5.65, "lower_mark_eV": -7.4, "upper_mark_eV": -2.6}, "In 5p": {"electrons_per_atom": 2.3, "centre_eV": -2.08, "lower_mark_eV": -5.4, "upper_mark_eV": -0.4}}, "states_at_the_fermi_level_per_eV_per_atom": 0.56, "mean_states_per_eV_per_atom_in_ranges_from_the_fermi_level": {"−1.5 to 0 eV": 0.58, "−0.3 to 0 eV": 0.7, "0 to 0.3 eV": 0.51, "0 to 1.5 eV": 0.65}, "shares_at_the_fermi_level_percent": {"Y 4d": 60, "In 5p": 19, "Au 5d": 3, "In 5s": 2, "the rest": 16}, "states_at_the_fermi_level_per_eV_per_atom_of_its_element": {"Y 4d": 0.78, "Au 5d": 0.061, "In 5s": 0.03, "In 5p": 0.38}}, "structure": {"cell": {"a": 4.415, "b": 21.985, "c": 3.516}, "sites": [["Y", "2a", 0, 0, 0], ["Y", "4i", 0, 0.165, 0], ["Au", "4j", 0, 0.2885, 0.5], ["In", "4j", 0, 0.42, 0.5]], "relaxed_in": "r²SCAN", "starting_structure": "a calculated one from the Alexandria database"}, "ground_state": {"method": "r²SCAN", "program": "our DFT code", "energy_above_hull_meV_per_atom": 61, "magnetic_order": "antiferromagnetic"}, "notes_on_the_results": {"notes": ["Within 1.5 eV of the Fermi level the density of states, per eV and atom and averaged over about 0.1 eV, is highest (0.90) at +0.95 eV. Within 1.5 eV of the Fermi level it is lowest (0.46) at +0.40 eV."]}, "run_times": {"this_property": ["Our DFT code, r²SCAN single point with density of states (14 atoms, 160 k-points, 912-point k-mesh for the density of states, spin-polarised): 2.0 min on 16 vCPUs (AMD EPYC)."]}}